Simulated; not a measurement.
{"formula": "Zr6Os7Al16", "space_group": "Fm-3m", "property": "optical response and colour of a metal", "method": {"name": "r²SCAN", "program": "dft", "known_error": "In our tests on 21 metals, its reflectance near 633 nm missed the measured one by 4 percentage points in the median, but by 19 to 28 in copper, TiN and AuAl₂, and in an earlier test by 38 in VN."}, "notes": ["The spectrum is that of independent particles, without local fields or spin–orbit coupling. The free electrons' damping isn't calculated, but taken as 0.1 eV. The transitions between bands are smeared by 0.1 eV, and their lifetimes, which would smooth peaks and dips, are left out.", "A reflectance is a flat surface's at normal incidence, and the colour is that of its mirror reflection in daylight. They and ε are means over polarisations. The film is free-standing and has that mean ε, and the sunlight is AM1.5G. The sphere is far smaller than the wavelength, and a value for a range is a mean over photon energy. The dip is the lowest clear local minimum from 390 to 750 nm, and its place is only rough.", "The lowest plasmon is taken as the first energy at which ε₁ rises through zero with an ε₂ under 2, or under 5 if that zero is sharp. The strongest peak of energy loss can lie far higher. Over 8 eV ε₁ often grazes zero, so the plasmon can be many eV wide, and another zero could have counted. Its energy hasn't been tested against measurement."], "structure": {"cell": {"a": 12.321}, "sites": [["Zr", "24e", 0.291, 0, 0], ["Os", "4a", 0, 0, 0], ["Os", "24d", 0, 0.25, 0.25], ["Al", "32f", 0.1199, 0.1199, 0.1199], ["Al", "32f", 0.3356, 0.3356, 0.3356]], "relaxed_in": "r²SCAN", "starting_structure": "a calculated one from the Open Quantum Materials Database"}, "values": {"unscreened_plasma_energy_of_free_electrons_eV": 2.09, "lowest_plasmon_eV": 19.25, "interband_onset_eV": null, "reflectance_percent": {"450 nm": 46, "550 nm": 53, "633 nm": 54, "650 nm": 54}, "permittivity_at_633_nm": {"ε1": -1.1, "ε2": 19}, "dip_in_reflectance": {"wavelength_nm": 560, "reflectance_percent": 53}, "interband_ε2": {"0.5 eV": 95, "0.75 eV": 78, "1 eV": 43, "1.25 eV": 28, "1.5 eV": 19, "2 eV": 19, "3 eV": 9.5, "5 eV": 9.1}, "plasmonic_quality_−ε1/ε2_at_633_nm": 0.06, "colour_CIELAB": {"L*": 78, "a*": -4, "b*": 6, "C*": 7}, "sunlight_absorbed_by_an_opaque_piece_percent": 41, "daylight_through_a_10_nm_film_percent": 25, "absorption_of_a_small_sphere_in_water_um2_per_um3": {"400 to 700 nm": 20, "700 to 1350 nm": 5.9}, "mean_interband_ε2_from_800_to_2500_nm": 51}, "ground_state": {"method": "r²SCAN", "program": "dft", "energy_above_hull_meV_per_atom": 17, "magnetic_order": "none"}, "notes_on_the_results": {"notes": ["The mean ε₁ first rises through zero at 0.42 eV, but with an ε₂ of 97 that is too damped to count as a plasmon. The lowest zero that is sharp, or has little loss, is the plasmon at 19.25 eV.", "The mean ε₂ of the transitions between bands is already over 1 at 0.3 eV, the lowest energy that is looked at, so no onset is given. A clear window, in which it stays under 1 just above the plasmon, is looked for only where the plasmon lies under 5 eV.", "Between 0.5 and 5 eV, a small sphere of it in water absorbs with its most prominent peak at 4.60 eV, where its cross-section for each volume is 42 μm² per μm³ and ε is 2.2 + 7.3i. The sphere's plasmon needs ε₁ near −3.5 and a small ε₂."]}, "run_times": {"this_property": ["r²SCAN single point with independent-particle optics (29 atoms, 5×5×5 k-mesh, 322 bands, k·p interpolation between the k-points): 2.2 min on 4 vCPUs (AMD EPYC)."]}}